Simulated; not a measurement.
{"formula": "Ba2CuS3", "space_group": "Immm", "property": "electric field gradients and quadrupole couplings", "method": {"name": "r²SCAN+rVV10", "program": "dft", "known_error": "In our tests on 74 crystals, 83 quadrupole couplings of various elements lay typically 10% from the measured ones, and within 25% four times in five, though small ones can be far off."}, "notes": ["The gradients are for atoms at rest. Vzz is the tensor's principal value of largest size. A coupling is the size of eQVzz/h, for the isotope's tabulated quadrupole moment Q (Stone, IAEA, INDC(NDS)-0833, 2021). A site's number counts its element's sites in the structure's order."], "caution": "Some of these results are doubtful; see the notes after them.", "structure": {"cell": {"a": 4.329, "b": 4.799, "c": 15.301}, "sites": [["Ba", "4i", 0, 0, 0.3547], ["Cu", "2a", 0, 0, 0], ["S", "2d", 0.5, 0, 0.5], ["S", "4i", 0, 0, 0.1494]], "relaxed_in": "r²SCAN+rVV10", "starting_structure": "a calculated one from the Open Quantum Materials Database"}, "values": {"sites": {"Ba": {"Vzz_1e21_V_per_m2": -3.75, "asymmetry": 0.53, "isotope": "137Ba", "quadrupole_coupling_size_MHz": 21.4, "highest_NQR_line_MHz": 11.2}, "Cu": {"Vzz_1e21_V_per_m2": -2.58, "asymmetry": 0.96, "Vzz_axis": "along c (towards a neighbouring S)", "isotope": "63Cu", "quadrupole_coupling_size_MHz": 13.7, "highest_NQR_line_MHz": 7.85}, "S1": {"Vzz_1e21_V_per_m2": 16.5, "asymmetry": 0.46, "isotope": "33S", "quadrupole_coupling_size_MHz": 27.7, "highest_NQR_line_MHz": 14.3}, "S2": {"Vzz_1e21_V_per_m2": 9.0, "asymmetry": 0.31, "isotope": "33S", "quadrupole_coupling_size_MHz": 15.1, "highest_NQR_line_MHz": 7.66}}}, "ground_state": {"method": "r²SCAN+rVV10", "program": "dft", "energy_above_hull_meV_per_atom": 49, "magnetic_order": "none"}, "notes_on_the_results": {"notes": ["By Löwdin's projections, Cu's d orbitals hold 9.61 electrons, and dxy + dx²−y² − (dxz + dyz)/2 − dz² is +0.16, with z along the axis of Vzz. These counts move charge from anions to cations, so they compare only between sites with like neighbours, and to about 0.03 electron. A positive imbalance makes Vzz more positive, but uneven p orbitals, which aren't counted, often outweigh it.", "At Ba, S1 and S2, a coarser mesh of k-points may change the gradient by up to a quarter, or by 0.04 × 10²¹ V/m² where it is small.", "Where the asymmetry is near 1, Vzz's sign and axis say little."]}, "run_times": {"this_property": ["r²SCAN+rVV10 single point with electric field gradients, 2 runs (6 atoms): 10 s (1,200 k-points) and 17 s (2,688 k-points) on 16 vCPUs (AMD EPYC).", "r²SCAN+rVV10 single point (6 atoms, 576 k-points): 24 s on 4 vCPUs (AMD EPYC).", "Together these used 8.8 vCPU-minutes."]}}